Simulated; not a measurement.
{"formula": "Mg2Pd4InSn", "space_group": "R-3m", "property": "relaxed structure and formation energy", "method": {"name": "r²SCAN", "program": "dft", "known_error": "On alloys and other crystals with few anions or none in our tests, it missed measured formation enthalpies by 0.05 eV per atom and volumes by 1.5% on average. Its competing phases and elements may have used any of our builds. Put on one zero, their energies agreed within 0.13 meV per atom in nine of ten, but about one magnetic run in fifty ended in another state."}, "notes": ["A learned potential took the relaxation's first steps, and DFT finished it. No distortion of lower symmetry was looked for, except any that an order of spins or orbitals brings, so the crystal may be unstable against one.", "The values with spin–orbit coupling rest on a further run, with no atom moved. All the others leave it out.", "The hull is built from a list of measured and predicted phases of these elements, in the same method. Most of those were relaxed by a learned potential and then loosely by DFT, which in a few left the potential's cell as it was.", "In our tests the cohesive energies of 22 transition metals missed by 0.4 eV per atom on average, and a compound carries its elements' errors in proportion.", "The states at the Fermi level are averaged over about 0.1 eV.", "A label such as Pd1 counts that element's sites, in the structure's order.", "Our list of phases has no other structure of this formula, so none was compared.", "r²SCAN puts grey tin, the reference for Sn, about 0.1 eV per atom too far below white tin, the metal (against the real difference in Mehl et al., arXiv:2010.07168). So a metal's formation energy can be about 0.1 eV too high for each Sn atom, as our fit to measured intermetallics also finds, with a wide scatter. That changes its energy above the hull only where elemental Sn is a competing phase."], "values": {"formation_energy_eV_per_atom": -0.687, "energy_above_hull_meV_per_atom": 0, "cohesive_energy_eV_per_atom": 3.87, "band_gap_eV": 0.0, "states_at_fermi_level_per_eV_per_atom": 0.32, "unenhanced_sommerfeld_coefficient_mJ_per_K2_per_mol_of_atoms": 0.76, "density_g_per_cm3": 8.82, "volume_Å3_per_atom": 16.65, "magnetic_order": "none", "formation_energy_with_spin_orbit_eV_per_atom": -0.682, "band_gap_with_spin_orbit_eV": 0.0, "states_at_fermi_level_with_spin_orbit_per_eV_per_atom": 0.32, "dimensions_of_bonding": 3, "is_polar": false, "nearest_neighbours_Å": {"Pd–Sn": 2.77, "Mg–Pd": 2.78, "Pd–In": 2.79}, "neighbours": {"Mg": "8 Pd (5 at 2.78 and 3 at 2.80 Å), 3 In at 3.21 Å and 3 Sn at 3.23 Å", "Pd1": "3 Sn at 2.78 Å, 4 Mg (1 at 2.78 and 3 at 2.80 Å), 1 In at 2.80 Å and 6 Pd (3 at 3.20 and 3 at 3.22 Å)", "Pd2": "1 Sn at 2.77 Å, 4 Mg at 2.78 Å, 3 In at 2.79 Å and 6 Pd (3 at 3.22 and 3 at 3.23 Å)", "In": "8 Pd (6 at 2.79 and 2 at 2.80 Å) and 6 Mg at 3.21 Å", "Sn": "8 Pd (2 at 2.77 and 6 at 2.78 Å) and 6 Mg at 3.23 Å"}, "lowest_mixture_of_other_formulas": [{"formula": "MgPd2In", "space_group": "Fm-3m", "share_of_atoms": 0.5, "formation_energy_eV_per_atom": -0.702, "structure_is_from": "the Materials Project"}, {"formula": "MgPd2Sn", "space_group": "Fm-3m", "share_of_atoms": 0.5, "formation_energy_eV_per_atom": -0.666, "structure_is_from": "the Materials Project"}], "energy_above_that_mixture_meV_per_atom": -3}, "structure": {"cell": {"a": 4.552, "c": 22.274}, "sites": [["Mg", "6c", 0, 0, 0.2508], ["Pd", "6c", 0, 0, 0.1258], ["Pd", "6c", 0, 0, 0.3756], ["In", "3a", 0, 0, 0], ["Sn", "3b", 0, 0, 0.5]], "relaxed_in": "r²SCAN", "before_relaxation": {"source": "a calculated one from the Alexandria database", "space_group": "R-3m", "cell": {"a": 4.591, "c": 22.445}, "sites": [["Mg", "6c", 0, 0, 0.2515], ["Pd", "6c", 0, 0, 0.1262], ["Pd", "6c", 0, 0, 0.3763], ["In", "3a", 0, 0, 0], ["Sn", "3b", 0, 0, 0.5]]}}, "notes_on_the_results": {"notes": ["The formation energy is relative to hcp Mg, fcc Pd (ferromagnetic in r²SCAN, unlike the real metal; the moments lower that metal by about 10 meV per Pd atom), tetragonal In and grey Sn.", "The relaxed crystal is itself among the listed phases, one from Alexandria.", "No lower state came from starting with parallel spins."]}, "run_times": {"relaxation_and_ground_state": ["The learned potential PET-MAD, first guess at the structure, which DFT may not use (8 atoms): 9 s on 4 vCPUs (AMD EPYC).", "r²SCAN single point, 5 runs (8 atoms): from 7 s (64 k-points, spin-polarised) to 21 s (864 k-points) on 4 vCPUs (AMD EPYC), summing to 60 s.", "r²SCAN relaxation (8 atoms, 256 k-points, 5 steps): 18 s on 4 vCPUs (AMD EPYC).", "r²SCAN single point with band energies (8 atoms, 392 k-points, bands at 180 k-points): 7 s on 16 vCPUs (AMD EPYC).", "r²SCAN single point with density of states (8 atoms, 196 k-points, 1,568-point k-mesh for the density of states): 14 s on 4 vCPUs (AMD EPYC).", "r²SCAN+SOC single point with density of states (8 atoms, 196 k-points, 1,568-point k-mesh for the density of states): 19 s on 16 vCPUs (AMD EPYC).", "Together these used 14 vCPU-minutes."]}}